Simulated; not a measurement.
{"formula": "Ba8Pt3Ag", "space_group": "R-3m", "property": "relaxed structure and formation energy", "method": {"name": "r²SCAN+rVV10", "program": "our DFT code", "known_error": "On layered crystals in our tests, it missed measured formation enthalpies by 0.08 eV per atom and volumes by 1.9% on average. Its competing phases and elements may have used any of our builds. Put on one zero, their energies agreed within 0.13 meV per atom in nine of ten, but about one magnetic run in fifty ended in another state."}, "notes": ["A learned potential took the relaxation's first steps, and DFT finished it. No distortion of lower symmetry was looked for, except any that an order of spins or orbitals brings, so the crystal may be unstable against one.", "The values with spin–orbit coupling rest on a further run, with no atom moved and the spins started along c. All the others leave it out. In our tests on six compounds, our DFT code and VASP differed by 0.01 eV per atom on average in the coupling's effect on the formation energy.", "The hull is built from a list of measured and predicted phases of these elements, in the same method. Most of those were relaxed by a learned potential and then loosely by DFT, which in a few left the potential's cell as it was.", "In our tests the cohesive energies of 22 transition metals missed by 0.4 eV per atom on average, and a compound carries its elements' errors in proportion.", "The states at the Fermi level are averaged over about 0.1 eV.", "A label such as Ba1 counts that element's sites, in the structure's order.", "The formation energy is relative to bcc Ba, fcc Pt and fcc Ag.", "Our list of phases has no other structure of this formula, so none was compared."], "caution": "Some of these results are doubtful; see the notes after them.", "values": {"formation_energy_eV_per_atom": -0.527, "energy_above_hull_meV_per_atom": 25, "cohesive_energy_eV_per_atom": 3.81, "band_gap_eV": 0.0, "states_at_fermi_level_per_eV_per_atom": 0.73, "unenhanced_sommerfeld_coefficient_mJ_per_K2_per_mol_of_atoms": 1.71, "density_g_per_cm3": 5.48, "volume_Å3_per_atom": 45.24, "magnetic_order": "ferromagnetic", "kind_of_order_is_decided_in_this_method": false, "net_moment_μB_per_formula_unit": 0.52, "formation_energy_with_spin_orbit_eV_per_atom": -0.492, "band_gap_with_spin_orbit_eV": 0.0, "dimensions_of_bonding": 2, "is_polar": false, "nearest_neighbours_Å": {"Ba–Pt": 3.11, "Ba–Ag": 3.28}, "neighbours": {"Ba1": "3 Pt at 3.16 Å", "Ba2": "2 Pt at 3.11 Å and 1 Ag at 3.28 Å", "Pt": "6 Ba (4 at 3.11 and 2 at 3.16 Å) [octahedron, angles 85 to 95°]", "Ag": "6 Ba at 3.28 Å [octahedron, angles 84 to 96°]"}, "lowest_mixture_of_other_formulas": [{"formula": "Ba2Pt", "space_group": "R-3m", "share_of_atoms": 0.5, "formation_energy_eV_per_atom": -0.668, "structure_is_from": "Alexandria"}, {"formula": "Ba3Pt", "space_group": "R-3", "share_of_atoms": 0.333, "formation_energy_eV_per_atom": -0.534, "structure_is_from": "our own calculations"}, {"formula": "BaAg", "space_group": "Pnma", "share_of_atoms": 0.167, "formation_energy_eV_per_atom": -0.242, "structure_is_from": "the Materials Project"}], "energy_above_that_mixture_meV_per_atom": 25}, "structure": {"cell": {"a": 9.245, "c": 22.005}, "sites": [["Ba", "6c", 0, 0, 0.2434], ["Ba", "18h", 0.1582, 0.8418, 0.0894], ["Pt", "9d", 0.5, 0, 0.5], ["Ag", "3b", 0, 0, 0.5]], "relaxed_in": "r²SCAN+rVV10", "before_relaxation": {"source": "a calculated one from the Alexandria database", "space_group": "R-3m", "cell": {"a": 9.403, "c": 22.403}, "sites": [["Ba", "6c", 0, 0, 0.2428], ["Ba", "18h", 0.1583, 0.8417, 0.0901], ["Pt", "9d", 0.5, 0, 0.5], ["Ag", "3b", 0, 0, 0.5]]}}, "notes_on_the_results": {"notes": ["The strongest bonds, judged by their lengths, form layers, and the shortest contact between those is Ba–Ba at 4.68 Å.", "The relaxed crystal is itself among the listed phases, one from Alexandria.", "The magnetic order is undecided, since no order with opposed spins was tried. DFT often gives a metal weak moments that the real one lacks, so this one's may not be real.", "Its states at the Fermi level have no value with spin–orbit coupling, since the ground state and the further runs with it and without it don't all have the same net moment, which may or may not be the coupling's doing."]}, "run_times": {"relaxation_and_ground_state": ["The learned potential PET-MAD, first guess at the structure, which DFT may not use (12 atoms): 9 s on 4 vCPUs (AMD EPYC).", "Our DFT code, r²SCAN+rVV10 single point, 2 runs (12 atoms): 13 s (4×4×4 k-mesh, light settings) and 31 s (3×3×3 k-mesh, spin-polarised) on 4 vCPUs (AMD EPYC).", "Our DFT code, r²SCAN+rVV10 single point, 2 runs (12 atoms, 4×4×4 k-mesh, spin-polarised, light settings): 13 to 17 s each on 16 vCPUs (AMD EPYC).", "Our DFT code, r²SCAN+rVV10 relaxation, 4 runs (12 atoms): from 15 s (6×6×6 k-mesh, 3 steps) to 89 s (243 k-points, spin-polarised, 5 steps) on 16 vCPUs (AMD EPYC), summing to 2.7 min.", "Our DFT code, r²SCAN+rVV10 single point with band energies, 2 runs (12 atoms, 243 k-points, bands at 60 k-points, spin-polarised): 49 to 52 s each on 16 vCPUs (AMD EPYC).", "Our DFT code, r²SCAN+rVV10 single point with density of states (12 atoms, 50 k-points, 400-point k-mesh for the density of states, spin-polarised): 34 s on 16 vCPUs (AMD EPYC).", "Our DFT code, r²SCAN+rVV10+SOC single point with density of states (12 atoms, 50 k-points, 400-point k-mesh for the density of states): 2.0 min on 16 vCPUs (AMD EPYC).", "Together these used 2.0 vCPU-hours."]}}